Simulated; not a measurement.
{"formula": "CaAcRhZn", "space_group": "Amm2", "property": "Bader charges", "method": {"name": "r²SCAN, with Bader's analysis of the density", "program": "our DFT code", "known_error": "In our tests on over 100 crystals, our DFT code's and VASP's mean charges of an element differed by 0.01 e in the median, and by about 0.3 e at most, in perchlorates, where our DFT code's match a calculation with all the electrons."}, "notes": ["A Bader charge is not an oxidation state: in a salt it's usually smaller, and in an alloy it also counts how the atoms share the space.", "Our own script averages the atoms' charges, and gives any maximum of the density on a bond between two like atoms of a non-metal or metalloid to those atoms.", "Electrons between the atoms, as in an electride, count as an atom's unless the density has a maximum there.", "The values leave out spin–orbit coupling."], "structure": {"cell": {"a": 4.2, "b": 4.249, "c": 11.689}, "sites": [["Ca", "2a", 0, 0, 0], ["Ac", "2b", 0.5, 0, 0.2758], ["Rh", "2a", 0, 0, 0.7072], ["Zn", "2b", 0.5, 0, 0.5722]], "relaxed_in": "r²SCAN", "starting_structure": "a calculated one from the Alexandria database"}, "values": {"mean_charges_e": {"Ca": 1.32, "Ac": 1.33, "Rh": -1.71, "Zn": -0.94}, "mean_basin_volumes_Å3": {"Ca": 15.8, "Ac": 29.3, "Rh": 31.2, "Zn": 28.0}}, "ground_state": {"method": "r²SCAN", "program": "our DFT code", "energy_above_hull_meV_per_atom": 0, "magnetic_order": "none"}, "run_times": {"this_property": ["Our DFT code, r²SCAN single point with Bader charges (4 atoms, 2,112 k-points): 1.9 min on 4 vCPUs (Intel Xeon)."]}}